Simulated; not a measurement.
{"formula": "InN", "space_group": "F-43m", "property": "point defect", "of": {"defect": "In on N's site"}, "method": {"name": "HSE06 supercell at one k-point, with the atoms held where r²SCAN left them after a search in PBEsol, and corrected for its size", "program": "VASP 6.6.1, with our DFT code for the band gap and the permittivities, and pydefect 0.10.1 for the correction", "known_error": "This sort of defect wasn't checked systematically, but donors' levels deeper than 0.1 eV were 0.3 eV from measured ones on average, and anion vacancies' 0.5 eV; those tests had no host whose gap r²SCAN closes."}, "notes": ["Charges from +4 to −2 were calculated, in a supercell of 54 atoms whose images lie 10.6 Å apart. There, at one mean-value k-point, away from Γ, VASP relaxed 27 defect structures with PBEsol, and then, with r²SCAN, the best at each charge that the defect held. A relaxation stops, often at its first step in the second functional, once it is predicted to gain under 4 meV more in the first or 8 meV in the second, and that gain is counted. One that runs out of steps may have up to 50 meV left. The size correction (after Kumagai and Oba) uses a static permittivity of 12.7, from our DFT code's perturbation theory with r²SCAN. That functional gives this crystal next to no gap, so the permittivity is a rough one, from a coarse k-mesh that avoids the points of high symmetry, and with the response to a field in HSE06.", "A shallow level's depth isn't the hybrid's own, since the model takes its mass and permittivity from the study in r²SCAN."], "caution": "Some of these results are doubtful; see the notes after them.", "values": {"host_band_gap_eV": 0.47, "stable_charges": [4, 3, 2, 1, 0], "further_charges_may_be_stable": true, "transition_levels": [{"charges": "+4/+3", "above_valence_band_eV": 0.38, "below_conduction_band_eV": 0.09, "kind": "shallow donor"}, {"charges": "+3/+2", "above_valence_band_eV": 0.42, "below_conduction_band_eV": 0.05, "kind": "shallow donor"}, {"charges": "+2/+1", "above_valence_band_eV": 0.45, "below_conduction_band_eV": 0.02, "kind": "shallow donor"}, {"charges": "+1/0", "above_valence_band_eV": 0.47, "below_conduction_band_eV": 0.0, "kind": "shallow donor"}]}, "structure": {"cell": {"a": 4.999}, "sites": [["In", "4a", 0, 0, 0], ["N", "4c", 0.25, 0.25, 0.25]], "relaxed_in": "r²SCAN", "starting_structure": "a calculated one from the Open Quantum Materials Database"}, "ground_state": {"method": "r²SCAN", "program": "our DFT code", "energy_above_hull_meV_per_atom": 13, "magnetic_order": "none"}, "notes_on_the_results": {"notes": ["VASP then ran HSE06 on two of the defect's structures and on the perfect cell, with the atoms held. Those are the states that were stable in r²SCAN or might become so, and the hybrid hasn't tested any other charge. The valence-band top is the perfect cell's highest level, moved by r²SCAN's step from its k-point to the true top, and the gap of 0.5 eV is HSE06's by our DFT code.", "As the Fermi level rises through the gap, the defect's charge goes from +4 to +3, then +2, then +1, then 0. (+4/+3) is shallow: no deeper state of its electron was found, and a hydrogen-like model with a calculated band mass of 0.065 free-electron masses binds it by roughly 0.088 eV. (+3/+2) is shallow: no deeper state of its electron was found, and a hydrogen-like model with a calculated band mass of 0.065 free-electron masses binds it by roughly 0.05 eV. (+2/+1) is shallow: no deeper state of its electron was found, and a hydrogen-like model with a calculated band mass of 0.065 free-electron masses binds it by roughly 0.022 eV. (+1/0) is shallow: no deeper state of its electron was found, and a hydrogen-like model with a calculated band mass of 0.065 free-electron masses binds it by under 0.01 eV. No negative state was found to be stable in the gap.", "Counting from the valence-band top, the study from r²SCAN's energies, in the same gap, has (+4/+3) shallow, about 0.088 eV from the conduction-band bottom by a hydrogen-like model; (+3/+2) shallow, about 0.05 eV from the conduction-band bottom by a hydrogen-like model; (+2/+1) shallow, about 0.022 eV from the conduction-band bottom by a hydrogen-like model; (+1/0) shallow, under 0.01 eV from the conduction-band bottom by a hydrogen-like model.", "At a charge of +4, it has 3 N at 2.27 Å and 3 In at 2.73 Å, where N had 4 In at 2.16 Å (of which 1 In is now 4.10 Å away), and lies 1.7 Å off the site.", "No charge more positive than +4 was calculated, though it may reach one, so a level may be missing. With so narrow a gap in r²SCAN the bands are far from parabolic, so the band mass is rough, and so is a shallow level's depth. Only the nearest neighbours are listed, so longer bonds may be left out.", "In r²SCAN the crystal's bands meet or nearly do, so its step to the valence-band top is rough.", "The remaining notes are on the crystal's structure and ground state.", "The crystal lies 13 meV per atom above another structure of this formula, a measured one (COD 1010169) in space group P6_3mc.", "The ground state's bands, in r²SCAN, touch or overlap only slightly, and that functional can close a real gap."]}, "run_times": {"this_property": ["Our DFT code, r²SCAN single point, 2 runs (2 atoms): 3 s (7×7×7 k-mesh) and 6 s (19×19×19 k-mesh) on 4 vCPUs (AMD EPYC).", "Our DFT code, HSE06 single point (2 atoms, 8×8×8 k-mesh): 4 s on 16 vCPUs (AMD EPYC).", "Our DFT code, HSE06 single point with band energies (2 atoms, 8×8×8 k-mesh, bands at 2 k-points): 9 s on 16 vCPUs (AMD EPYC).", "Our DFT code, r²SCAN single point with band energies (2 atoms, 8×8×8 k-mesh, bands at 4 k-points): 4 s on 4 vCPUs (AMD EPYC).", "Our DFT code, r²SCAN DFPT permittivity and Born charges with their ground state, stopped by an error (2 atoms, 6×6×6 k-mesh): 2 s on 16 vCPUs (AMD EPYC).", "Our DFT code, HSE06 DFPT permittivity and Born charges with their ground state (2 atoms, 6×6×6 k-mesh): 2.7 min on 16 vCPUs (Intel Xeon).", "Our DFT code, r²SCAN DFPT Γ-point phonons with their ground state (2 atoms, 6×6×6 k-mesh): 13 s on 4 vCPUs (AMD EPYC).", "pydefect, finite-size charge corrections, 31 runs: 2 to 3 s each on 4 vCPUs, summing to 72 s.", "Its runs, timed or not, include those on the perfect crystal, and the semilocal search for the defect's structures."]}}